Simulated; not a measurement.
{"formula": "NdAlGe", "space_group": "I4_1md", "property": "sound speeds, the Debye temperature, and rough estimates of the thermal conductivity", "method": {"name": "Christoffel's equation for sound, starting from the crystal as relaxed in LDA", "program": "dft", "run_in": "LDA", "by_quantity": ["Debye temperature, longitudinal speed of sound, transverse speed of sound: LDA, from the elastic constants"], "in_general": "The elastic constants, from strained cells in the ground state's own method, give the speeds and the Debye temperature. Cahill's model gives the conductivity of a glass, and Slack's formula a rough one for the crystal, with no scattering calculated and the anharmonicity guessed from Poisson's ratio. In our test on 51 measured crystals, with r²SCAN's elastic constants, Slack's was typically off by a factor of 2.6, either way. The ground state's own program gives the stresses. Our own scripts fit the elastic constants to them, and apply the published formulas.", "caveats": ["Our PAW files hold the 4f electrons of Nd in the core, as those of a trivalent ion, so its 4f moments and levels are left out unless a method treats that shell by name."]}, "structure": {"cell": {"a": 4.173, "c": 14.524}, "sites": [["Nd", "4a", 0, 0, 0], ["Al", "4a", 0, 0, 0.4159], ["Ge", "4a", 0, 0, 0.5816]], "relaxed_in": "LDA", "starting_structure": "a calculated one from the Materials Project"}, "values": {"longitudinal_sound_speed_of_a_polycrystal_in_km/s": 5.19, "shear_sound_speed_of_a_polycrystal_in_km/s": 3.1, "Debye_mean_of_the_sound_speeds_in_km/s": 3.42, "highest_sound_speed_in_any_direction_in_km/s": 5.49, "lowest_sound_speed_in_any_direction_in_km/s": 2.63, "acoustic_impedance_of_a_polycrystal_in_MRayl": 33.3, "Debye_temperature_from_the_elastic_constants_in_K": 369, "least_lattice_thermal_conductivity_at_300_K_by_Cahill's_model_in_W/(m_K)": 0.76, "lattice_thermal_conductivity_at_300_K_by_Slack's_formula_in_W/(m_K)": null}, "notes_on_the_results": {"notes": ["Sound, from the elastic constants by the DFT code's LDA: in a polycrystal 5.19 km/s lengthwise and 3.10 in shear, from a bulk modulus of 90.3 GPa, a shear modulus of 61.7 GPa and a density of 6.41 g/cm³. Its acoustic impedance is 33.3 MRayl.", "The three waves' speeds in km/s are 4.73, 3.50 and 3.22 along a; 5.49, 3.22 and 3.22 along c. Over all directions they range from 2.63 to 5.49.", "Debye temperature: 369 K, from a mean speed of 3.42 km/s, which is over the single crystal's directions and weights the slowest waves most.", "Cahill's model gives 0.76 W/(m K) at 300 K for the conductivity that its lattice would have as a glass, which is roughly the least that it could have.", "In LDA it is a metal, whose electrons carry and scatter heat, so Slack's estimate is left out."]}, "run_times": {"this_calculation": ["LDA relaxation in a fixed cell for the elastic constants, 4 runs (6 atoms, 16×16×16 k-mesh): from 29 s (3 steps) to 74 s (6 steps) on 16 vCPUs (AMD EPYC), summing to 3.4 min."]}}